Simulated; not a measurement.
{"formula": "HfPt2Zn2", "space_group": "Fddd", "property": "plasma frequency and Fermi velocity", "method": {"name": "r²SCAN", "program": "The DFT code and BoltzTraP2 26.3.1", "known_error": "In our tests on 28 metals, its plasma frequencies missed the measured ones by 13% in the median and were mostly too high, most of all in the magnets Fe and FeSn, at 1.7 and 2.6 times the measured."}, "notes": ["BoltzTraP2 interpolated the bands from 1472 irreducible k-points. The sums over the Fermi surface are at 300 K, without spin–orbit coupling. The plasma frequency is Drude's, unscreened. All electrons are taken to have one mean free path λ, which isn't calculated. Correlations that make electrons heavier are left out."], "structure": {"origin_choice": 2, "cell": {"a": 4.871, "b": 8.951, "c": 15.053}, "sites": [["Hf", "8a", 0.125, 0.125, 0.125], ["Pt", "16g", 0.125, 0.125, 0.3093], ["Zn", "16g", 0.125, 0.125, 0.4944]], "relaxed_in": "r²SCAN", "starting_structure": "a calculated one from the Alexandria database"}, "values": {"plasma_frequency_eV": 2.33, "rms_fermi_velocity_1e5_m_per_s": 4.64, "resistivity_times_mean_free_path_1e-16_ohm_m2": 44.2, "lowest_plasma_frequency_eV": 1.96, "highest_plasma_frequency_eV": 2.57, "resistivity_times_mean_free_path_along_best_axis_1e-16_ohm_m2": 37.3, "resistivity_times_mean_free_path_along_worst_axis_1e-16_ohm_m2": 62.7}, "ground_state": {"method": "r²SCAN", "program": "dft", "energy_above_hull_meV_per_atom": 62, "magnetic_order": "none"}, "notes_on_the_results": {"notes": ["The plasma frequency is 2.57 eV along a, 2.40 along c and 1.96 along b, with a root mean square of 2.33. On their own k-mesh, these sums have 0.16 states per eV and atom at the Fermi level.", "The resistivity times λ is 37.3 × 10⁻¹⁶ Ω m² along a, 39.8 along c and 62.7 along b, with a harmonic mean of 44.2."]}, "run_times": {"this_property": ["r²SCAN single point with band energies, 8 runs (10 atoms, 320 k-points): from 8 s (bands at 97 k-points) to 29 s (bands at 320 k-points) on 16 vCPUs, summing to 2.7 min.", "BoltzTraP2, band interpolation and Boltzmann transport, 4 runs (10 atoms): from 4 s (4 bands, 97 irreducible k-points) to 12 s (4 bands, 1,472 irreducible k-points) on 4 vCPUs (AMD EPYC), summing to 24 s.", "Together these used 45 vCPU-minutes."]}}